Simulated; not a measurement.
{"material": "rock-salt CaO with 4 Be for Ca in 16 formula units, with its cations in a quasi-random order, stress-free", "wanted": "its energy against competing phases", "series": ["rock-salt MO with 4 Be for M in 16 formula units, with its cations in a quasi-random order, stress-free: M changes", "rock-salt CaO with n times 1 Be for Ca, with its cations in a quasi-random order, stress-free: the share changes", "rock-salt CaO with 4 M for Ca in 16 formula units, with its cations in a quasi-random order, stress-free: M changes"], "method": "Plane-wave PAW DFT in VASP 6.6.1 (a patched build, r10 and r13), at 0 K and without spin, in a neutral periodic cell, Ca₁₂Be₄O₁₆. It has a cutoff of 600 eV, mostly the GW potentials, a correction for Pulay stress, and 16 k-points, moved a quarter of a step off Γ. Its cations' order is the one in that cell whose pair correlations are nearest to a random alloy's. The learned potential PET-MAD searched for distortions from 198 shaken starts, and PBEsol relaxed its lowest 5 minima and went on from the lowest. As each Be can leave its site in many ways, the stress-free cell at first had three searches, of which a later one replaced the first only if PBEsol put it 3 meV per formula unit lower. As the cell repeats, its added Be atoms form endless rows of sites under 4 Å apart. Each functional relaxed the atoms and the lattice itself, and went on downhill wherever a vibration at Γ was unstable, alone or with a strain, whose stiffness was taken from the learned potential. So only distortions with this cell's period were tried. PBEsol then relaxed the cell again from the lowest minimum of at least eight more searches, each four times as long as the first and from another seed. The other functionals relaxed PBEsol's lowest too, and each kept its own lowest. Lower forms may remain. Each other phase has its own search and relaxations, in a cell and on a k-mesh of its own. The wurtzite cell had no test of its vibrations in DFT. The wurtzite's search gave more than one form that PBEsol put within 20 meV per formula unit of its lowest, or within 5 meV for each 1% less volume, so r²SCAN+rVV10 and the LDA relaxed each of them. In r²SCAN+rVV10 and the LDA one of the others ended lower. Each such form was then relaxed in the remaining functionals, and each kept its own lowest. HSE06's energies are for the r²SCAN+rVV10 structures, as PBEsol's on a fine k-mesh plus the hybrid's change from it on a coarse one. For the wurtzite cell it has the lower of two: on the form that r²SCAN+rVV10 kept, and on that functional's relaxation of the one that PBEsol had chosen.", "definitions": "A formula unit is that of the undoped host, CaO, with its share of any added or missing atoms. Energies have no zero-point or thermal part, and no surfaces. A cell's framework is the bonds of the cations on Ca's sites, up to 1.3 times each one's mean length. The cell counts as its phase while it keeps most of the ideal framework's bonds, gains few others, and keeps roughly its shape, so it may be tilted, distorted, or rebuilt around a dopant. Coordinations are Hoppe's effective ones. Wurtzite includes its flattened form, in which each atom has five bonds. Other compounds of these elements, which weren't tried, may lie lower.", "known_errors": ["Against measurements, where the first method is judged by marks that were set beforehand.", "Whether (Be,Mg)O films grow as rock salt or as wurtzite, in r²SCAN+rVV10, PBEsol, the LDA and HSE06: it's right in 2, 2, 2 and 2 of 2 (mark 100%). That passes.", "No energy of splitting has a check against measurements.", "In four cases, finer k-meshes moved these energies by up to 1.5 meV per formula unit (6% of that difference), and HSE06's by up to 4 meV (1% of that one).", "A doped cell is one arrangement, and not an average over them. So the arrangement, and the cell's shape, can decide the sign of a change, and of a trend with the share.", "The learned potential slightly favours polar forms. Of the first 135 cells that were searched again from another seed, two ended lower, by 1 and 4 meV per formula unit. "], "doubts": ["Some of these results are doubtful; see the notes after them."], "a_formula_unit_could_split_into": {"rock-salt CaO": 0.75, "wurtzite BeO": 0.25}, "the wurtzite phase's energy over the rock-salt one's, in meV per formula unit": {"r²SCAN+rVV10": 85.3, "PBEsol": 79.2, "LDA": 73.3, "HSE06": 96.0, "methods_agree_on_the_sign": "yes"}, "its energy over the compounds into which it could split, in meV per formula unit": {"r²SCAN+rVV10": 306.1, "PBEsol": 286.3, "LDA": 313.6, "HSE06": 275.4, "methods_agree_on_the_sign": "yes"}, "changes": {"from": "rock-salt CaO, stress-free", "the wurtzite phase's energy over the rock-salt one's, in meV per formula unit": {"r²SCAN+rVV10": -156.1, "PBEsol": -100.5, "LDA": -148.7, "HSE06": -64.7, "methods_agree_on_the_sign": "yes"}}, "each_phase_in_r²SCAN+rVV10": {"rock-salt": {"space_group": "P1", "a_b_c_A": [4.719, 4.673, 4.75], "volume_per_formula_unit_A3": 26.08, "mean_bond_A_and_coordination": {"Be": [1.578, 3.0], "Ca": [2.356, 5.6]}, "framework's_bonds": {"ideal": 96, "lost": 12, "new": 0}, "largest_shift_from_an_ideal_site_A": 1.43, "HSE06_gap_eV": 5.71}, "wurtzite": {"space_group": "P1", "a_b_c_A": [3.291, 3.696, 4.629], "volume_per_formula_unit_A3": 25.25, "mean_bond_A_and_coordination": {"Ca": [2.345, 5.5], "Be": [1.628, 3.2]}, "framework's_bonds": {"ideal": 64, "lost": 4, "new": 23}, "largest_shift_from_an_ideal_site_A": 1.2, "HSE06_gap_eV": 5.74}, "rock-salt CaO": {"space_group": "Fm-3m", "a_b_c_A": [4.777, 4.777, 4.777], "volume_per_formula_unit_A3": 27.25, "mean_bond_A_and_coordination": {"Ca": [2.388, 6.0]}, "framework's_bonds": {"ideal": 48, "lost": 0, "new": 0}, "largest_shift_from_an_ideal_site_A": 0.0, "HSE06_gap_eV": 5.34}, "wurtzite BeO": {"space_group": "P6_3mc", "a_b_c_A": [2.691, 2.691, 4.37], "volume_per_formula_unit_A3": 13.7, "mean_bond_A_and_coordination": {"Be": [1.645, 4.0]}, "framework's_bonds": {"ideal": 16, "lost": 0, "new": 0}, "largest_shift_from_an_ideal_site_A": 0.03, "HSE06_gap_eV": 9.6}}, "notes_on_the_results": {"doubts": ["From some starts the learned potential relaxed the wurtzite cell into another structure, which it put about 101 meV per formula unit lower, so that cell is probably only metastable.", "The wurtzite cell is at the edge of what counts as that phase, since in r²SCAN+rVV10, PBEsol and the LDA its bonds or its shape have changed by more than the search itself allowed.", "HSE06's energy for the wurtzite cell isn't for the form that r²SCAN+rVV10 kept, but for another of that functional's relaxed forms, which HSE06 puts 4 meV per formula unit lower."]}, "run_times": ["a search with the learned potential PET-MAD, 5 runs (8 to 32 atoms): 34 to 179 s each on 16 vCPUs (AMD EPYC).", "a search with the learned potential PET-MAD, 25 runs (32 atoms): 107 to 341 s each on 32 vCPUs (AMD EPYC, Intel Xeon).", "PBEsol relaxation in VASP, 32 runs (32 atoms): 78 to 425 s each on 32 vCPUs (AMD EPYC, Intel Xeon).", "PBEsol forces on displaced atoms in VASP, 28 runs (32 atoms): 810 to 3,077 s each on 32 vCPUs (AMD EPYC, Intel Xeon).", "r²SCAN+rVV10 relaxation in VASP, 9 runs (32 atoms): 364 to 1,265 s each on 32 vCPUs (AMD EPYC, Intel Xeon).", "PBEsol permittivity and Born charges by perturbation theory in VASP, 4 runs (32 atoms): 717 to 906 s each on 32 vCPUs (AMD EPYC).", "r²SCAN+rVV10 forces on displaced atoms in VASP, 28 runs (32 atoms): 477 to 1,098 s each on 32 vCPUs (AMD EPYC, Intel Xeon).", "LDA relaxation in VASP, 8 runs (32 atoms): 63 to 656 s each on 32 vCPUs (AMD EPYC, Intel Xeon).", "LDA forces on displaced atoms in VASP, 17 runs (32 atoms): 140 to 921 s each on 32 vCPUs (AMD EPYC, Intel Xeon).", "r²SCAN+rVV10 relaxation under constant forces in VASP, 4 runs (32 atoms): 831 to 984 s each on 32 vCPUs (AMD EPYC, Intel Xeon).", "PBEsol relaxation under constant forces in VASP, 4 runs (32 atoms): 152 to 340 s each on 32 vCPUs (AMD EPYC, Intel Xeon).", "LDA permittivity and Born charges by perturbation theory in VASP, 2 runs (32 atoms): 740 to 788 s each on 32 vCPUs (AMD EPYC, Intel Xeon).", "LDA relaxation under constant forces in VASP, 4 runs (32 atoms): 164 to 249 s each on 32 vCPUs (AMD EPYC, Intel Xeon).", "r²SCAN+rVV10 levels on a fine mesh in VASP (32 atoms): 473 s on 32 vCPUs (AMD EPYC).", "PBEsol levels on a fine mesh in VASP, 4 runs (32 atoms): 136 to 306 s each on 32 vCPUs (AMD EPYC, Intel Xeon).", "LDA levels on a fine mesh in VASP (32 atoms): 188 s on 32 vCPUs (Intel Xeon).", "HSE06 single point in VASP, 5 runs (8 to 32 atoms): 30 to 1,175 s each on 32 vCPUs (AMD EPYC, Intel Xeon).", "dielectric-dependent hybrid single point in VASP (32 atoms): 1,177 s on 32 vCPUs (Intel Xeon).", "a relaxation with the learned potential PET-MAD (32 atoms): 45 s on 8 vCPUs (Intel Xeon).", "PBEsol relaxation in VASP, 4 runs (8 to 16 atoms): 9 to 160 s each on 16 vCPUs (AMD EPYC).", "PBEsol forces on displaced atoms in VASP (16 atoms): 248 s on 16 vCPUs (AMD EPYC).", "r²SCAN+rVV10 relaxation in VASP, 2 runs (8 to 16 atoms): 57 to 951 s each on 16 vCPUs (AMD EPYC, Intel Xeon).", "PBEsol permittivity and Born charges by perturbation theory in VASP (16 atoms): 528 s on 16 vCPUs (AMD EPYC).", "r²SCAN+rVV10 forces on displaced atoms in VASP (16 atoms): 694 s on 16 vCPUs (AMD EPYC).", "LDA relaxation in VASP, 2 runs (8 to 16 atoms): 5 to 184 s each on 16 vCPUs (AMD EPYC, Intel Xeon).", "LDA forces on displaced atoms in VASP (16 atoms): 131 s on 16 vCPUs (AMD EPYC).", "PBEsol levels on a fine mesh in VASP, 2 runs (8 to 16 atoms): 25 to 185 s each on 16 vCPUs (AMD EPYC)."]}